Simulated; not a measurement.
{"formula": "LaCo4Al", "space_group": "Cmmm", "property": "Bader charges", "method": {"name": "r²SCAN, with Bader's analysis of the density", "program": "our DFT code", "known_error": "In our tests on over 100 crystals, our DFT code's and VASP's mean charges of an element differed by 0.01 e in the median, and by about 0.3 e at most, in perchlorates, where our DFT code's match a calculation with all the electrons."}, "notes": ["Sites are numbered by element in the order of the structure's list, and are given only where an element's atoms differ by 0.05 e or more.", "A Bader charge is not an oxidation state: in a salt it's usually smaller, and in an alloy it also counts how the atoms share the space.", "Our own script averages the atoms' charges, and gives any maximum of the density on a bond between two like atoms of a non-metal or metalloid to those atoms.", "Electrons between the atoms, as in an electride, count as an atom's unless the density has a maximum there.", "The remaining notes are on the crystal's structure and ground state.", "r²SCAN puts the magnetic metals Cr, Fe and Co too low in energy beside many of their compounds, so one that has been made can seem unstable, most of all where that element is among its competing phases.", "r²SCAN can give a metal moments that are too large, or that the real one lacks, and can choose the wrong order."], "caution": "The crystal's structure or ground state is in some doubt; see the notes after the results.", "structure": {"cell": {"a": 5.076, "b": 9.222, "c": 3.975}, "sites": [["La", "2a", 0, 0, 0], ["Co", "4f", 0.25, 0.25, 0.5], ["Co", "4i", 0, 0.3068, 0], ["Al", "2c", 0.5, 0, 0.5]], "relaxed_in": "r²SCAN", "starting_structure": "a guess, made by putting other elements into another crystal's structure, and relaxing or resizing it with learned potentials"}, "values": {"mean_charges_e": {"La": 1.35, "Co": -0.52, "Al": 0.72}, "charges_of_unlike_sites_e": {"Co1": -0.55, "Co2": -0.48}, "mean_basin_volumes_Å3": {"La": 20.3, "Co": 14.9, "Al": 12.9}}, "ground_state": {"method": "r²SCAN", "program": "our DFT code", "energy_above_hull_meV_per_atom": 71, "magnetic_order": "antiferromagnetic"}, "notes_on_the_results": {"notes": ["The remaining notes are on the crystal's structure and ground state.", "Learned potentials relaxed some other structures of this formula and put them higher, and DFT didn't calculate them, so one may still be lower."]}, "run_times": {"this_property": ["Our DFT code, r²SCAN single point with Bader charges (12 atoms, 480 k-points, spin-polarised): 46 s on 16 vCPUs (Intel Xeon)."]}}